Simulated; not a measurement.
{"what": "The passage of one Ar atom from the gas through graphene with a six-atom hole (one ring).", "series": ["Gases through graphene with a six-atom hole (one ring) (the gas changes)", "Ar through openings in graphene (the opening changes)", "Ar through sheets with a six-atom hole (one ring) (the sheet changes)"], "method": "Plane-wave PAW DFT in VASP 6.6.1, with Gaussian smearing of 0.05 eV, and a correction of the energy for the cell's dipole. Structures, and every value that names no other method, are from r²SCAN+rVV10 on a shifted 2×2 k-mesh, at its own lattice constant. Structures, paths and vibrations are on quicker settings (450 eV, coarser grids and softer datasets), and the values under energies are single points at 500 eV. At each minimum and top the next lower total moment was tried too. So was the next higher, if the free guest and the empty sheet have that much, if moments were opposed, or if the gap for turning a spin was under 1.2 eV. Where a low-lying state had two or more unpaired electrons on separate atoms, one start with those opposed was tried as well. The values of HSE06+D3(BJ), rev-vdW-DF2, RPBE+D3(0) are single points at those structures, from r²SCAN+rVV10's lowest spin state and any of another total within 0.4 eV, and not their own minima or saddles. D3 is added by the library dftd3, with no three-body term. Each value under energies includes the change that r²SCAN+rVV10 gave on a shifted 4×4 k-mesh. The periodic cell is neutral, with one guest, and the sheet free-standing, with no substrate or field. Spin is collinear, with no spin–orbit coupling. Energies are static, with no zero-point or thermal terms, except where they say so.", "search": "The learned potential PET-MAD-S 1.6 proposed the structures. It relaxed the gas from 36 random places and turns within the sheet, each at a fixed height and within 3.0 Å of the defect's middle, and from ten above it. From 1 of the lowest of those in which the gas and the sheet stayed whole, it pulled the gas out to both sides, which gave 1 whole way through. r²SCAN+rVV10 followed the lowest from end to end, by our own optimiser: each image was relaxed across the path, with a spring to its proposed place, and the saddles of any highest humps were then converged with no spring. A saddle's order was tested only in the gas's own vibrations. Minima were relaxed in r²SCAN+rVV10 with every atom free and the cell fixed. No way was tried on which the gas comes out in pieces or changes atoms with the sheet, and reactions weren't searched for, so a lower route or minimum may exist.", "lab_check": "This kind missed four of its five marks against measurements, in r²SCAN+rVV10, one of them only for want of two rates. The barriers out of bilayer silica's cage for Ar, Kr and Xe are 1% under, 11% over and 22% over those that we infer from release temperatures on Ru (Zhong et al., Adv. Funct. Mater. 29, 1806583), so their rise from Ar to Xe is 57% too steep. Ten wells on graphene are 19% deeper in all than values scaled from graphite's, and neon's twice as deep. Three wells' heights are within 4%. Of twelve measured limits on rates through perfect sheets, ten are met, and for two we have no rate. We found no measured barrier for a known vacancy, boundary or hole, so those are unchecked.", "known_errors": "The search can miss a lower path or minimum. Eight random cases were searched again, harder and from another seed: seven gave the same within 2 meV, and one a top 16% higher. In cells 1.8 times as large, three cases on graphene and h-BN had tops and wells within 7%. The other functionals are at the main one's lattice constant, so part of their spread is strain. In graphene and h-BN, RPBE gains about 0.8 eV for each Å by which the sheet's bonds lengthen in all, which can be most of a low barrier, and rev-vdW-DF2 a third of that. On the chalcogenides that turns the relaxations' noise into up to 0.01 eV, or all of helium's well. ", "definitions": "Energies count from the free, relaxed gas and the empty sheet, unless they say otherwise. The path runs from above the sheet to below it. A height is that of the gas's centre of mass over the sheet's middle plane, as that lies about the opening. A well is a minimum in which the gas is whole, and none of its atoms lies within 1.2 times their covalent radii's sum of one of the sheet's. A minimum that fails that test counts as bonded, but for a noble gas's. The energy that is simply called the well's is that of the lowest before the path's first hump, or where the faces are alike, of any deeper one after its last, whose mirror image would come first. One within the opening is any between the first and last humps, and can lie outside the sheet. The contacts are the shortest, and the tightest for the atoms' covalent radii, and needn't be whole shells. An element's widening is the mean move, away from the gas and within the sheet's plane, of its atom that is nearest to the gas and any up to 0.3 Å further.", "empty_sheet": {"cell": "C66", "lattice_constant_A": 2.456, "faces_are_alike": true, "widest_straight_channel_radius_to_the_nuclei_A": 2.92, "buckling_A": 0.0, "cell_moment_muB": 0, "largest_opposed_moments_in_the_atoms'_spheres_muB": {"r²SCAN+rVV10": [0.58, -0.58], "HSE06+D3(BJ)": [0.58, -0.58], "rev-vdW-DF2": [0.51, -0.51], "RPBE+D3(0)": [0.52, -0.52]}, "about": "It was relaxed from the lowest form that an earlier search, in our DFT code, had found from starts near the plain cut. One whose atoms have hopped to other sites could be lower.", "largest_move_as_the_opening_relaxed_A": 0.09}, "free_gas": {"moment_muB": 0}, "energies": {"top_over_the_free_gas_eV": {"r²SCAN+rVV10": 0.37, "HSE06+D3(BJ)": 0.39, "rev-vdW-DF2": 0.47, "RPBE+D3(0)": 0.59}, "well_over_the_free_gas_eV": {"r²SCAN+rVV10": -0.115, "HSE06+D3(BJ)": -0.12, "rev-vdW-DF2": -0.095, "RPBE+D3(0)": -0.085}, "top_over_the_well_eV": {"r²SCAN+rVV10": 0.48, "HSE06+D3(BJ)": 0.51, "rev-vdW-DF2": 0.57, "RPBE+D3(0)": 0.68}}, "agreement": {"top_over_the_free_gas": "The 4 functionals span 0.22 eV (59% of r²SCAN+rVV10's value), and agree on the sign.", "well_over_the_free_gas": "The 4 functionals span 0.035 eV (30% of r²SCAN+rVV10's value), and agree on the sign.", "note": "At the top the sheet's bonds are 0.10 Å shorter in all than when it is empty. By a fit across our cases, that alone raises RPBE+D3(0)'s value by about 0.1 eV, as the sheet isn't at its own lattice constant, so the spread here isn't that of the fully relaxed methods."}, "the_gas's_vibrations_per_cm": {"about": "Harmonic, with the sheet held still, and negative where imaginary. Those under about 100 are within the noise.", "at_the_top": [131, 137], "along_the_path": -31}, "what_zero_point_energy_would_add_to_the_top_eV": 0.017, "rates": {"about": "Passages a second through one opening, from the gas at 1 bar, by harmonic transition-state theory with no tunnelling: the prefactor times exp(−top/kT). The prefactor has the ideal gas's free energy, and its vibrations and zero-point energy, free and at the top, with the sheet held still and soft or imaginary modes taken as at least 50 cm⁻¹. It counts one saddle, however many alike there are, and assumes that the opening is empty, so it's rough, by a factor of ten or more. A method whose rate would exceed that at which the gas arrives at the channel is left out.", "at_25_C": {"the_gas's_entropy_J_per_mol_K": 155, "log10_of_arrivals_per_s": 8.8, "log10_of_the_prefactor_per_s": 6.2, "log10_of_the_rate_per_s": {"r²SCAN+rVV10": -0.1, "HSE06+D3(BJ)": -0.4, "rev-vdW-DF2": -1.8, "RPBE+D3(0)": -3.8}, "spread_in_decades": 3.7}, "at_400_C": {"the_gas's_entropy_J_per_mol_K": 172, "log10_of_arrivals_per_s": 8.6, "log10_of_the_prefactor_per_s": 6.3, "log10_of_the_rate_per_s": {"r²SCAN+rVV10": 3.6, "HSE06+D3(BJ)": 3.4, "rev-vdW-DF2": 2.8, "RPBE+D3(0)": 1.9}, "spread_in_decades": 1.6}}, "well_before_the_top": {"height_A": 2.27, "from_the_axis_A": 0.03, "closest_contacts_A": ["Ar to C 3.68", "Ar to C 3.69", "Ar to C 3.70", "Ar to C 3.71", "Ar to C 3.72", "Ar to C 3.72"], "bader_charge_e": -0.01, "largest_move_of_a_sheet_atom_A": 0.01, "cell_moment_muB": 0, "largest_opposed_moments_in_the_atoms'_spheres_muB": {"r²SCAN+rVV10": [0.58, -0.58], "HSE06+D3(BJ)": [0.58, -0.58], "rev-vdW-DF2": [0.52, -0.52], "RPBE+D3(0)": [0.52, -0.52]}}, "top_of_the_path": {"height_A": 0.0, "from_the_axis_A": 0.01, "closest_contacts_A": ["Ar to C 2.94", "Ar to C 2.94", "Ar to C 2.94", "Ar to C 2.94", "Ar to C 2.95", "Ar to C 2.95"], "bader_charge_e": 0.0, "widening_A": {"C": 0.02}, "largest_move_of_a_sheet_atom_A": 0.02, "cell_moment_muB": 0, "largest_opposed_moments_in_the_atoms'_spheres_muB": {"r²SCAN+rVV10": [0.6, -0.6], "HSE06+D3(BJ)": [0.59, -0.59], "rev-vdW-DF2": [0.54, -0.54], "RPBE+D3(0)": [0.54, -0.54]}, "energy_of_deforming_the_sheet_alone_eV": 0.02}, "path": {"about": "In r²SCAN+rVV10 on the quicker settings and the coarser mesh, with the smearing's entropy. Here energies count from the first image, in which the gas is already near the sheet, at about -0.09 eV from the free gas. The images include the saddles that were climbed. The others are only roughly relaxed, on springs, and can lie a few per cent over those. Of two humps that mirror each other only one was climbed.", "images_height_A": [3.0, 2.45, 1.91, 1.37, 0.82, 0.0, -0.82, -1.36, -1.91, -2.45, -3.0], "images_eV": [0.0, -0.03, -0.01, 0.09, 0.27, 0.46, 0.28, 0.09, -0.01, -0.03, 0.0], "saddles": [{"height_A": 0.0, "eV": 0.46}]}, "structures": {"about": "Cartesian positions in Å, from r²SCAN+rVV10, of the guest and then of 24 of the sheet's atoms about its way.", "cell": [[14.737, 0.0, 0.0], [-7.368, 12.762, 0.0], [0.0, 0.0, 14.0]], "empty": ["C -1.22 3.55 0.00", "C 0.00 2.92 0.00", "C -1.23 4.97 0.00", "C 2.46 -2.83 0.00", "C 2.53 -1.46 0.00", "C 2.53 1.46 0.00", "C 3.68 0.71 0.00", "C 1.22 3.55 0.00", "C 2.46 2.83 0.00", "C 1.23 4.97 0.00", "C 3.68 -0.71 0.00", "C 4.92 -1.42 0.00", "C 4.92 1.42 0.00", "C 3.69 3.55 0.00", "C -3.68 0.71 0.00", "C -2.46 -2.83 0.00", "C -1.22 -3.55 0.00", "C -3.68 -0.71 0.00", "C -2.53 -1.46 0.00", "C -2.53 1.46 0.00", "C -3.69 3.55 0.00", "C -2.46 2.83 0.00", "C 0.00 -2.92 0.00", "C 1.22 -3.55 0.00"], "well_before_the_top": ["Ar 0.03 -0.01 2.26", "C -1.22 3.55 0.00", "C 0.00 2.93 -0.01", "C -1.23 4.97 0.00", "C 2.46 -2.83 -0.01", "C 2.53 -1.46 -0.01", "C 2.53 1.46 -0.01", "C 3.68 0.71 -0.01", "C 1.22 3.55 -0.01", "C 2.46 2.83 -0.01", "C 1.23 4.97 0.00", "C 3.68 -0.71 -0.01", "C 4.92 -1.42 0.00", "C 4.92 1.42 0.00", "C 3.69 3.55 0.00", "C -3.68 0.71 0.00", "C -2.46 -2.83 -0.01", "C -1.22 -3.55 -0.01", "C -3.68 -0.71 0.00", "C -2.53 -1.46 -0.01", "C -2.53 1.46 -0.01", "C -3.69 3.55 0.00", "C -2.46 2.83 0.00", "C 0.00 -2.93 -0.01", "C 1.22 -3.55 -0.01"], "top_of_the_path": ["Ar 0.00 0.01 0.00", "C -1.23 3.55 0.00", "C 0.00 2.94 0.00", "C -1.23 4.98 0.00", "C 2.46 -2.84 0.00", "C 2.55 -1.47 0.00", "C 2.55 1.47 0.00", "C 3.69 0.72 0.00", "C 1.23 3.55 0.00", "C 2.47 2.84 0.00", "C 1.23 4.98 0.00", "C 3.69 -0.72 0.00", "C 4.92 -1.42 0.00", "C 4.92 1.42 0.00", "C 3.70 3.55 0.00", "C -3.69 0.71 0.00", "C -2.47 -2.84 0.00", "C -1.23 -3.55 0.00", "C -3.69 -0.72 0.00", "C -2.55 -1.47 0.00", "C -2.55 1.47 0.00", "C -3.70 3.55 0.00", "C -2.46 2.84 0.00", "C 0.00 -2.94 0.00", "C 1.23 -3.55 0.00"]}, "run_times": ["r²SCAN+rVV10 relaxations of the perfect sheet's unit in VASP, at eight lattice constants (2 atoms): 292 s on 8 vCPUs (AMD EPYC).", "r²SCAN+rVV10 relaxation in VASP, with any trials of other spin states, 5 runs (66 to 67 atoms): 1,264 to 6,075 s each on 16 vCPUs (AMD EPYC, Intel Xeon).", "a search for resting places and paths, by the learned potential PET-MAD-S 1.6 (67 atoms): 124 s on 8 vCPUs (Intel Xeon).", "r²SCAN+rVV10 relaxation of one image across its path, in VASP, 12 runs (67 atoms): 567 to 1,951 s each on 16 vCPUs (AMD EPYC, Intel Xeon).", "r²SCAN+rVV10 search for a saddle in VASP, with the guest's vibrations and any trials of other spin states there (67 atoms): 2,815 s on 16 vCPUs (AMD EPYC).", "single points in VASP, with any trials of other spin states, by r²SCAN+rVV10, rev-vdW-DF2, RPBE+D3(0), 3 runs (66 to 67 atoms): 5,010 to 7,424 s each on 16 vCPUs (AMD EPYC).", "single points in VASP, with any trials of other spin states, by r²SCAN+rVV10, HSE06+D3(BJ), 3 runs (66 to 67 atoms): 2,584 to 3,461 s each on 32 vCPUs (AMD EPYC, Intel Xeon).", "single points in VASP, with any trials of other spin states, by r²SCAN+rVV10 (66 atoms): 1,621 s on 16 vCPUs (Intel Xeon).", "single points in VASP, with any trials of other spin states, by r²SCAN+rVV10, rev-vdW-DF2, RPBE+D3(0) (1 atoms): 249 s on 8 vCPUs (AMD EPYC).", "single points in VASP, with any trials of other spin states, by r²SCAN+rVV10, HSE06+D3(BJ) (1 atoms): 208 s on 8 vCPUs (AMD EPYC).", "single points in VASP, with any trials of other spin states, by r²SCAN+rVV10 (1 atoms): 88 s on 8 vCPUs (AMD EPYC)."]}